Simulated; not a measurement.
{"formula": "CdMn2SnCl8", "space_group": "P2/m", "property": "effective masses", "method": {"name": "r²SCAN+U+rVV10 without spin–orbit coupling or phonons, as the bare bands' conductivity masses, averaged over each edge's carriers at 300 K", "program": "The DFT code and BoltzTraP2 26.3.1", "known_error": "We have no test on magnets, whose masses depend strongly on the functional and the U."}, "notes": ["A carrier's mass is the harmonic mean over directions.", "The distance to the next band is the least at one k-point, among the states within 0.1 eV of the edge.", "The moments are held in their order, which a real crystal may have lost at 300 K. Another order, even of nearly the same energy, can halve or double a heavy mass.", "These masses can depend strongly on the U, and with the same U two codes differed by a quarter in one of our tests. Real carriers in such a crystal may hop as small polarons, which are left out.", "The remaining notes are on the crystal's structure and ground state.", "In our tests on five chlorides and bromides, the gap in r²SCAN with a U was up to 1.5 eV too narrow.", "r²SCAN+U+rVV10 can choose the wrong magnetic order, or give one to a crystal that really has none."], "values": {"electron_mass_mₑ": 2.1, "electron_masses_by_direction_mₑ": {"along a": 1.2, "along b": 1.7, "along c": 21}, "electron_density_of_states_mass_mₑ": 2.3, "effective_density_of_conduction_states_at_300_K_per_cm3": 9e+19, "distance_to_the_next_conduction_band_of_its_spin_eV": 0.19, "hole_mass_mₑ": 1.3, "hole_masses_by_direction_mₑ": {"along [10−1]": 0.72, "along b": 1.6, "at 4° from [101]": 5.1}, "hole_density_of_states_mass_mₑ": 2.4, "effective_density_of_valence_states_at_300_K_per_cm3": 9.3e+19, "distance_to_the_next_valence_band_of_its_spin_eV": 0.14}, "structure": {"cell": {"a": 5.982, "b": 7.797, "c": 6.317, "beta": 90.38}, "sites": [["Cd", "1a", 0, 0, 0], ["Mn", "2l", 0.5, 0.2432, 0.5], ["Sn", "1b", 0, 0.5, 0], ["Cl", "2m", 0.2645, 0, 0.6551], ["Cl", "2n", 0.276, 0.5, 0.6401], ["Cl", "4o", 0.2565, 0.2338, 0.1697]], "relaxed_in": "r²SCAN+U+rVV10 (U = 1.7 eV on Mn)", "starting_structure": "a calculated one from the Alexandria database"}, "ground_state": {"method": "r²SCAN+U+rVV10", "program": "dft", "energy_above_hull_meV_per_atom": 45, "magnetic_order": "antiferromagnetic"}, "notes_on_the_results": {"notes": ["The magnetic cell is twice as large as the crystal's primitive cell. That folds the bands, so the next band can be the same one, brought from another wavevector."]}, "run_times": {"this_property": ["r²SCAN+U+rVV10 single point with band energies, 6 runs (24 atoms, 80 k-points, spin-polarised): from 31 s (bands at 1 k-point) to 3.4 min (bands at 320 k-points) on 16 vCPUs (Intel Xeon), summing to 12 min.", "BoltzTraP2, band interpolation and Boltzmann transport (24 atoms, 10 bands, 486 irreducible k-points): 3 s on 4 vCPUs (AMD EPYC).", "Together these used 3.2 vCPU-hours."]}}